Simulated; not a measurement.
{"formula": "LaCuAuSi2", "space_group": "I-4m2", "property": "plasma frequency and Fermi velocity", "method": {"name": "r²SCAN", "program": "The DFT code and BoltzTraP2 26.3.1", "known_error": "In our tests on 28 metals, its plasma frequencies missed the measured ones by 13% in the median and were mostly too high, most of all in the magnets Fe and FeSn, at 1.7 and 2.6 times the measured."}, "notes": ["BoltzTraP2 interpolated the bands from 210 irreducible k-points. The sums over the Fermi surface are at 300 K, without spin–orbit coupling. The plasma frequency is Drude's, unscreened. All electrons are taken to have one mean free path λ, which isn't calculated. Correlations that make electrons heavier are left out."], "values": {"plasma_frequency_eV": 4.61, "rms_fermi_velocity_1e5_m_per_s": 7.49, "resistivity_times_mean_free_path_1e-16_ohm_m2": 17.9, "lowest_plasma_frequency_eV": 4.42, "highest_plasma_frequency_eV": 4.71, "resistivity_times_mean_free_path_along_best_axis_1e-16_ohm_m2": 17.0, "resistivity_times_mean_free_path_along_worst_axis_1e-16_ohm_m2": 18.4}, "structure": {"cell": {"a": 4.24, "c": 10.195}, "sites": [["La", "2a", 0, 0, 0], ["Cu", "2c", 0, 0.5, 0.25], ["Au", "2d", 0, 0.5, 0.75], ["Si", "4e", 0, 0, 0.3825]], "relaxed_in": "r²SCAN", "starting_structure": "a calculated one from the Open Quantum Materials Database"}, "ground_state": {"method": "r²SCAN", "program": "dft", "energy_above_hull_meV_per_atom": 0, "magnetic_order": "none"}, "notes_on_the_results": {"notes": ["The plasma frequency is 4.71 eV in the ab plane and 4.42 along c, with a root mean square of 4.61. On their own k-mesh, these sums have 0.27 states per eV and atom at the Fermi level.", "The resistivity times λ is 18.4 × 10⁻¹⁶ Ω m² in the ab plane and 17.0 along c, with a harmonic mean of 17.9."]}, "run_times": {"this_property": ["r²SCAN single point with band energies, 3 runs (5 atoms, 512 k-points): from 16 s (bands at 89 k-points) to 39 s (bands at 320 k-points) on 4 vCPUs (AMD EPYC), summing to 78 s.", "BoltzTraP2, band interpolation and Boltzmann transport, 2 runs (5 atoms, 4 bands): 7 s (210 irreducible k-points) and 8 s (89 irreducible k-points) on 4 vCPUs (AMD EPYC).", "Together these used 6.2 vCPU-minutes."]}}